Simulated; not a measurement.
{"material": "amorphous SiO₂/largely crystalline HfO₂ with an oxide layer of 50% La and 50% Ra", "family": "dipole layers between amorphous silica and largely crystalline hafnia", "design": {"dopant": "La", "codopant": "Ra", "share": 50}, "added_cations_1e14_per_cm2": {"La": 3.63, "Ra": 3.63}, "method": "Learned potentials made this structure. NEP89 quenched the two films, and PET-MAD relaxed them, and then, with every mass set to 25 u, melted the middle of the stack at 5000 K, held it at 3200 K for 4.5 ps, cooled it to 1400 K in 9 ps and then to 100 K, and relaxed it. r²SCAN at 500 eV (PAW, Γ point, dipole correction) then relaxed it for up to 12 steps, towards 0.12 eV/Å. Atoms tagged 0 stayed where the potentials put them, and those tagged 2 moved as one body. The undoped stacks' and crystalline oxides' values were calculated beforehand in the DFT code, with the same PAW files. A threshold shift is the vacuum step of a blank, which is the same stack with a layer of HfO₂, less this stack's.", "check_against_measurements": "This method missed its check: for six elements, differences between mean shifts were 0.32 V off, where 0.25 was allowed and predicting no change gives 0.44. That supports a large change's direction, and not its size. The other quantities are unchecked. No measured shift was compared for Ra.", "limits": "There is no silicon channel, gate metal or fixed charge, and the layer was put at the interface by hand. The potentials have no explicit long-range electrostatics. PET-MAD's energies favour large dipoles more than r²SCAN's do, so it probably exaggerates differences between layers. The slab's free faces can set its gap. The melt's height is fixed by an assumed volume for each oxide, which the added thickness mostly repeats.", "note": "This is one small glass. Its step scatters from glass to glass by 0.6 to 1.2 V, depending on the layer, so only the mean of many is a prediction. A state's shares are as the DFT code divides it among the atoms, and another division would give other shares.", "zero_of_the_shifts": "The blank only adds HfO₂ to HfO₂, which should shift nothing, yet its vacuum step lies 0.26 ± 0.05 V from that of the stack with no layer, for an unknown cause. So the zero of these shifts is unsure by about that much, and those from the blank were mostly more negative than the measured ones.", "threshold_shift_of_all_cells_V": {"mean": -1.103, "standard_error": 0.084, "cells": 127, "mean_from_the_stack_with_no_layer": -0.842}, "r2SCAN": {"vacuum_step_hafnia_less_silica_eV": -0.488, "slab_gap_eV": 3.978, "highest_filled_state_shares": {"Si": 0.0, "O": 0.94, "Hf": 0.05, "Ra": 0.01, "La": 0.0}, "lowest_empty_state_shares": {"Si": 0.0, "O": 0.47, "Hf": 0.51, "Ra": 0.01, "La": 0.01}, "threshold_shift_V": -1.307, "largest_force_left_eV_per_angstrom": 0.094, "dopants": {"La": {"effective_coordination_number": 6.11, "oxygen_bond_angstrom": 2.48, "share_of_its_oxygens_on_Si": 0.43, "share_of_its_oxygens_on_Hf": 0.61}, "Ra": {"effective_coordination_number": 5.7, "oxygen_bond_angstrom": 2.805, "share_of_its_oxygens_on_Si": 0.27, "share_of_its_oxygens_on_Hf": 0.77}}, "Si_O_Si_bridges": 44, "oxygens_on_one_Si": 8, "O_O_bonds": 0}, "structure_from_the_learned_potentials": {"cell_angstrom": [10.5, 10.5, 30.0], "elements": "Si O O Si O O Si O O O O O O O O O O O Si Si O Si O O O O Si Si O O Si O O Si Si O Si O Si Si O O O O Si Si O O O O O O O Si Si O O O Si Si Si O O Si O O O Si O O O Si O O O O Hf O O O O Hf O O O O Hf O O O O O O Hf O Hf O O Hf O O O O Hf Hf Hf Hf Hf O Hf Hf Hf Hf O Hf Hf Hf O Hf O O O O Hf O Hf O O O O O O O O O O Hf O O Hf O Hf O O O O Ra O Ra Ra La O La O O O O O O Ra La La", "tags": "001001101000110110010000100110111011001001111000011011011100100101110101111211211112112222121222212212221121211121221122111221112212122211222112111111111111111111", "positions_angstrom": [[9.808, 4.388, 6.17], [6.827, 3.411, 7.963], [1.145, 2.0, 12.582], [0.954, 9.727, 6.617], [6.502, 7.398, 5.621], [3.146, 8.44, 9.314], [3.006, 4.508, 9.345], [2.878, 5.903, 8.525], [8.406, 7.584, 9.973], [0.759, 0.532, 5.631], [5.803, 4.938, 6.173], [9.678, 7.114, 7.625], [4.942, 6.842, 10.063], [9.228, 1.441, 12.23], [9.866, 4.404, 7.784], [1.459, 9.74, 10.967], [1.741, 2.462, 15.103], [4.779, 7.23, 7.458], [6.358, 0.833, 6.605], [8.756, 0.242, 11.308], [8.28, 4.0, 5.775], [10.03, 7.358, 6.062], [0.396, 3.266, 5.677], [7.738, 0.859, 7.504], [6.12, 4.575, 10.314], [0.888, 8.255, 5.936], [6.811, 3.658, 6.367], [9.433, 6.63, 10.906], [9.473, 9.409, 11.945], [4.859, 0.7, 7.321], [10.428, 4.073, 9.283], [9.817, 5.337, 10.072], [5.464, 6.039, 12.455], [3.263, 0.778, 7.755], [5.829, 3.375, 9.252], [3.484, 4.849, 10.906], [3.914, 7.117, 8.801], [10.159, 9.804, 7.639], [6.24, 1.666, 11.699], [6.037, 6.415, 6.816], [4.265, 3.652, 8.782], [9.957, 3.996, 12.779], [2.795, 0.298, 13.762], [1.551, 3.889, 9.246], [4.166, 10.381, 12.999], [0.844, 1.93, 6.482], [7.196, 6.24, 7.975], [6.655, 10.052, 5.624], [10.175, 5.834, 5.495], [10.107, 2.856, 10.327], [8.567, 6.556, 12.222], [2.39, 1.992, 7.045], [0.362, 7.384, 11.032], [2.934, 9.729, 10.275], [7.415, 8.677, 6.018], [7.126, 0.179, 11.573], [5.958, 2.001, 10.102], [3.183, 0.593, 9.399], [9.21, 0.554, 8.151], [8.287, 7.394, 8.393], [10.247, 2.672, 11.966], [6.299, 2.237, 5.76], [8.869, 8.301, 5.374], [0.536, 8.76, 11.883], [10.222, 1.77, 7.681], [6.898, 2.826, 12.495], [4.887, 1.222, 12.482], [5.003, 5.503, 11.044], [7.6, 8.695, 7.66], [9.036, 0.344, 9.736], [2.43, 9.941, 7.285], [1.429, 1.266, 14.044], [0.98, 6.209, 19.537], [1.098, 9.62, 19.704], [5.733, 2.613, 20.217], [6.263, 9.122, 24.615], [4.724, 6.671, 20.466], [8.439, 3.147, 19.48], [2.765, 9.124, 24.617], [7.674, 8.978, 16.478], [9.475, 5.395, 21.07], [2.19, 2.271, 17.109], [6.314, 7.762, 19.863], [4.51, 6.719, 22.612], [3.271, 4.887, 20.796], [4.349, 5.922, 18.608], [4.508, 2.721, 24.189], [9.762, 6.683, 24.574], [1.012, 9.443, 22.804], [2.762, 3.87, 24.626], [0.985, 3.235, 20.282], [6.259, 1.428, 24.56], [4.43, 8.377, 16.768], [2.762, 0.058, 23.083], [1.004, 1.473, 22.604], [6.264, 0.059, 23.087], [4.508, 1.468, 22.603], [0.088, 8.451, 16.895], [9.763, 0.063, 23.09], [9.763, 9.126, 24.621], [3.295, 4.298, 16.744], [4.513, 9.441, 22.798], [8.012, 1.472, 22.607], [4.514, 7.975, 24.193], [0.972, 1.199, 20.217], [10.017, 4.292, 19.526], [1.009, 2.721, 24.194], [3.933, 2.796, 20.863], [6.257, 3.87, 24.616], [2.497, 4.95, 18.776], [8.055, 6.781, 20.432], [6.108, 8.275, 15.584], [8.015, 7.975, 24.194], [6.333, 5.448, 20.968], [6.26, 5.31, 23.093], [2.76, 5.31, 23.099], [1.102, 7.881, 20.636], [2.9, 0.967, 20.849], [1.012, 7.977, 24.199], [9.76, 1.43, 24.564], [0.435, 0.188, 14.71], [3.115, 7.895, 20.547], [3.114, 0.606, 16.87], [9.762, 5.313, 23.1], [8.015, 6.721, 22.612], [3.936, 6.239, 16.429], [9.585, 0.621, 20.779], [0.684, 4.374, 17.757], [8.013, 4.195, 22.806], [8.016, 9.444, 22.801], [0.722, 1.402, 18.211], [2.762, 6.682, 24.57], [8.848, 5.965, 18.553], [2.758, 1.428, 24.554], [1.011, 4.196, 22.812], [6.265, 6.679, 24.564], [7.619, 1.487, 20.457], [3.24, 2.943, 18.904], [4.507, 4.192, 22.801], [8.01, 2.724, 24.194], [9.759, 3.872, 24.626], [0.064, 6.425, 17.27], [6.323, 0.123, 21.083], [1.008, 6.724, 22.616], [0.957, 8.347, 13.36], [7.319, 7.964, 13.984], [4.771, 9.996, 19.065], [9.484, 8.147, 20.32], [6.414, 4.119, 18.12], [7.655, 4.777, 13.833], [2.362, 9.106, 15.764], [5.938, 6.285, 15.942], [6.516, 8.133, 11.979], [7.529, 0.574, 18.723], [10.024, 6.233, 15.408], [2.094, 6.622, 17.304], [3.158, 6.997, 14.828], [5.048, 9.397, 13.928], [3.962, 9.551, 11.557], [1.584, 5.251, 13.724], [9.345, 9.788, 18.48], [9.449, 8.633, 14.773]]}, "structure_after_r2SCAN": {"cell_angstrom": [10.5, 10.5, 30.0], "elements": "Si O O Si O O Si O O O O O O O O O O O Si Si O Si O O O O Si Si O O Si O O Si Si O Si O Si Si O O O O Si Si O O O O O O O Si Si O O O Si Si Si O O Si O O O Si O O O Si O O O O Hf O O O O Hf O O O O Hf O O O O O O Hf O Hf O O Hf O O O O Hf Hf Hf Hf Hf O Hf Hf Hf Hf O Hf Hf Hf O Hf O O O O Hf O Hf O O O O O O O O O O Hf O O Hf O Hf O O O O Ra O Ra Ra La O La O O O O O O Ra La La", "tags": "001001101000110110010000100110111011001001111000011011011100100101110101111211211112112222121222212212221121211121221122111221112212122211222112111111111111111111", "positions_angstrom": [[9.808, 4.388, 6.17], [6.827, 3.411, 7.963], [1.205, 2.147, 12.419], [0.954, 9.727, 6.617], [6.502, 7.398, 5.621], [3.181, 8.466, 9.3], [3.017, 4.516, 9.371], [2.878, 5.903, 8.525], [8.434, 7.658, 9.95], [0.759, 0.532, 5.631], [5.803, 4.938, 6.173], [9.678, 7.114, 7.625], [4.952, 6.855, 10.047], [9.292, 1.501, 12.221], [9.866, 4.404, 7.784], [1.463, 9.775, 10.882], [1.819, 2.775, 14.892], [4.779, 7.23, 7.458], [6.358, 0.833, 6.605], [8.779, 0.32, 11.308], [8.28, 4.0, 5.775], [10.03, 7.358, 6.062], [0.396, 3.266, 5.677], [7.738, 0.859, 7.504], [6.133, 4.606, 10.28], [0.888, 8.255, 5.936], [6.811, 3.658, 6.367], [9.432, 6.691, 10.906], [9.493, 9.468, 11.895], [4.859, 0.7, 7.321], [10.424, 4.136, 9.289], [9.811, 5.43, 10.016], [5.518, 6.074, 12.436], [3.263, 0.778, 7.755], [5.836, 3.395, 9.252], [3.518, 4.871, 10.913], [3.914, 7.117, 8.801], [10.159, 9.804, 7.639], [6.309, 1.765, 11.685], [6.037, 6.415, 6.816], [4.265, 3.652, 8.782], [9.983, 4.105, 12.737], [2.84, 0.503, 13.672], [1.548, 3.92, 9.272], [4.206, 10.554, 12.924], [0.844, 1.93, 6.482], [7.196, 6.24, 7.975], [6.655, 10.052, 5.624], [10.175, 5.834, 5.495], [10.039, 2.931, 10.295], [8.52, 6.634, 12.181], [2.39, 1.992, 7.045], [0.377, 7.408, 11.084], [2.958, 9.759, 10.257], [7.415, 8.677, 6.018], [7.159, 0.256, 11.587], [6.03, 2.025, 10.071], [3.203, 0.622, 9.383], [9.21, 0.554, 8.151], [8.287, 7.394, 8.393], [10.252, 2.779, 11.931], [6.299, 2.237, 5.76], [8.869, 8.301, 5.374], [0.558, 8.833, 11.85], [10.222, 1.77, 7.681], [6.992, 2.911, 12.476], [4.889, 1.387, 12.366], [5.037, 5.527, 11.039], [7.6, 8.695, 7.66], [9.034, 0.385, 9.728], [2.43, 9.941, 7.285], [1.5, 1.514, 13.914], [0.993, 6.728, 19.324], [1.138, 10.166, 19.524], [5.769, 3.143, 20.01], [6.29, 9.715, 24.399], [4.738, 7.179, 20.216], [8.468, 3.679, 19.318], [2.792, 9.718, 24.401], [7.734, 9.416, 16.347], [9.508, 5.977, 20.873], [2.275, 2.687, 16.905], [6.312, 8.277, 19.62], [4.537, 7.312, 22.396], [3.268, 5.401, 20.605], [4.35, 6.31, 18.426], [4.535, 3.314, 23.973], [9.789, 7.276, 24.358], [1.039, 10.037, 22.587], [2.789, 4.463, 24.41], [1.034, 3.786, 20.052], [6.286, 2.021, 24.343], [4.485, 8.728, 16.654], [2.789, 0.652, 22.867], [1.031, 2.066, 22.388], [6.291, 0.652, 22.87], [4.535, 2.062, 22.387], [0.142, 8.887, 16.749], [9.79, 0.656, 22.873], [9.79, 9.72, 24.405], [3.278, 4.678, 16.493], [4.54, 10.035, 22.582], [8.039, 2.065, 22.391], [4.541, 8.568, 23.977], [1.019, 1.738, 20.014], [10.015, 4.823, 19.361], [1.036, 3.314, 23.978], [3.99, 3.32, 20.658], [6.284, 4.463, 24.4], [2.479, 5.388, 18.604], [8.056, 7.331, 20.196], [6.181, 8.615, 15.521], [8.042, 8.568, 23.978], [6.36, 5.996, 20.763], [6.287, 5.903, 22.876], [2.788, 5.904, 22.883], [1.121, 8.414, 20.415], [2.927, 1.497, 20.678], [1.04, 8.57, 23.982], [9.787, 2.024, 24.348], [0.479, 0.497, 14.622], [3.126, 8.389, 20.302], [3.197, 1.032, 16.705], [9.789, 5.906, 22.884], [8.042, 7.314, 22.395], [3.992, 6.595, 16.258], [9.629, 1.179, 20.58], [0.659, 4.861, 17.572], [8.04, 4.788, 22.59], [8.043, 10.037, 22.585], [0.755, 1.897, 18.003], [2.789, 7.275, 24.354], [8.835, 6.441, 18.37], [2.785, 2.021, 24.338], [1.038, 4.79, 22.595], [6.292, 7.273, 24.348], [7.658, 2.014, 20.241], [3.262, 3.403, 18.708], [4.534, 4.786, 22.585], [8.037, 3.317, 23.977], [9.786, 4.465, 24.41], [0.075, 6.885, 17.14], [6.344, 0.682, 20.877], [1.035, 7.317, 22.4], [1.004, 8.546, 13.337], [7.361, 8.19, 13.93], [4.816, 10.561, 18.841], [9.494, 8.689, 20.034], [6.474, 4.61, 17.926], [7.716, 4.94, 13.922], [2.416, 9.398, 15.681], [6.018, 6.617, 15.884], [6.517, 8.188, 11.965], [7.58, 1.139, 18.491], [9.976, 6.634, 15.307], [2.128, 7.044, 17.084], [3.278, 7.336, 14.638], [5.13, 9.644, 13.871], [3.982, 9.638, 11.534], [1.557, 5.472, 13.766], [9.421, 10.37, 18.231], [9.479, 8.97, 14.656]]}, "run_times": ["melt and quench of 2 cells with the learned potential PET-MAD, 64 runs (162 atoms): 2,928 to 5,736 s each on 4 vCPUs (AMD EPYC, Intel Xeon).", "r²SCAN relaxation, 128 runs (162 atoms): 255 to 2,929 s each on 16 vCPUs (AMD EPYC, Intel Xeon).", "HSE06 single point, 4 runs (162 atoms): 498 to 577 s each on 16 vCPUs (AMD EPYC)."]}